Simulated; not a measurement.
{"series": "Monolayers of α-In₂Se₃'s type, with S–X–Se–X–Se from the bottom", "what_changes": "the element X", "about": "These values are gathered from the members' own records, and the series may have further members that aren't given here. A pair of members is compared in the methods that have both. The methods disagree on it if two put it in opposite orders, each by more than any stated margin, and it's otherwise too close to tell if one is within that margin. Signs are counted likewise. A percentage is null where the mean size is within the margin. Agreement between methods doesn't show that they're right.", "quantities": [{"quantity": "the size of the polarisation, in pC/m", "methods_and_checks": ["Plane-wave PAW DFT in VASP, for free-standing layers with static nuclei, each in its method's own structure. Any values in HSE06 or the RPA are instead single points on the r²SCAN+rVV10 structures. Each layer's type of structure is assumed, and it may never have been made in that form. The cell is hexagonal, with 5 atoms. In the polar form the planes are stacked as AbBcA from the bottom, so that the lower metal is fourfold and the upper one sixfold, and reversal swaps those. The polar shift is the middle anion's height over the metals' mean. A metal counts as sixfold if its second distance to that anion is under 1.38 times its first, unless both metals' are over 1.3 times and they have slid over 0.3 of the lattice constant from the stacking AbCaB. The barrier is the top of the path over the polar form, with that form's lattice held. Polarisations, energies and gaps weren't checked against measurements. r²SCAN+rVV10's polar displacements are 21% off those measured in bulk crystals."], "members": [{"member": "Al₂SSe₂ (S–Al–Se–Al–Se from the bottom)", "note": "In r²SCAN+rVV10, r²SCAN, PBEsol and LDA another form lies lower. Its two polarities differ, and r²SCAN+rVV10's barrier back is 90 meV. In PBEsol and LDA its energies are single points with 18×18 k-points, which is finer than in most cases.", "r²SCAN+rVV10": 17.94, "r²SCAN": 17.88, "PBEsol": 15.94, "LDA": 16.31, "HSE06": 17.95}, {"member": "Ga₂SSe₂ (S–Ga–Se–Ga–Se from the bottom)", "note": "Its two polarities differ, and r²SCAN+rVV10's barrier back is 57 meV. In PBEsol and LDA its energies are single points with 18×18 k-points, which is finer than in most cases. Its own record lists a doubt.", "r²SCAN+rVV10": 10.27, "r²SCAN": 10.07, "PBEsol": 9.06, "LDA": 9.43, "HSE06": 10.75}, {"member": "In₂SSe₂ (S–In–Se–In–Se from the bottom)", "note": "In r²SCAN+rVV10, r²SCAN, PBEsol and LDA another form lies lower. In r²SCAN+rVV10, PBEsol and LDA its path has a deeper well, and so a climb that is greater than the barrier. Its two polarities differ, and r²SCAN+rVV10's barrier back is 25 meV. In PBEsol and LDA its energies are single points with 18×18 k-points, which is finer than in most cases. Its own record lists a doubt.", "r²SCAN+rVV10": 11.27, "r²SCAN": 11.15, "PBEsol": 9.77, "LDA": 10.08, "HSE06": 11.54}], "agreement": {"margin": 0.1, "all methods": {"on_each_member's_sign": {"agree": 3, "disagree": 0}, "on_each_pair's_order": {"agree": 3, "disagree": 0}}, "r²SCAN against r²SCAN+rVV10": {"on_each_member's_sign": {"agree": 3, "disagree": 0}, "on_each_pair's_order": {"agree": 3, "disagree": 0}, "mean_difference": -0.127, "mean_absolute_difference_as_percent_of_the_mean_size": 1.0, "mean_absolute_difference_in_changes_between_members_as_percent_of_their_mean_size": 1.8}, "PBEsol against r²SCAN+rVV10": {"on_each_member's_sign": {"agree": 3, "disagree": 0}, "on_each_pair's_order": {"agree": 3, "disagree": 0}, "mean_difference": -1.57, "mean_absolute_difference_as_percent_of_the_mean_size": 11.9, "mean_absolute_difference_in_changes_between_members_as_percent_of_their_mean_size": 10.3}, "LDA against r²SCAN+rVV10": {"on_each_member's_sign": {"agree": 3, "disagree": 0}, "on_each_pair's_order": {"agree": 3, "disagree": 0}, "mean_difference": -1.22, "mean_absolute_difference_as_percent_of_the_mean_size": 9.3, "mean_absolute_difference_in_changes_between_members_as_percent_of_their_mean_size": 10.3}, "HSE06 against r²SCAN+rVV10": {"on_each_member's_sign": {"agree": 3, "disagree": 0}, "on_each_pair's_order": {"agree": 3, "disagree": 0}, "mean_difference": 0.253, "mean_absolute_difference_as_percent_of_the_mean_size": 1.9, "mean_absolute_difference_in_changes_between_members_as_percent_of_their_mean_size": 6.1}}}, {"quantity": "the barrier to uniform reversal with the lattice held, in meV per cell", "methods_and_checks": ["Plane-wave PAW DFT in VASP, for free-standing layers with static nuclei, each in its method's own structure. Any values in HSE06 or the RPA are instead single points on the r²SCAN+rVV10 structures. Each layer's type of structure is assumed, and it may never have been made in that form. The cell is hexagonal, with 5 atoms. In the polar form the planes are stacked as AbBcA from the bottom, so that the lower metal is fourfold and the upper one sixfold, and reversal swaps those. The polar shift is the middle anion's height over the metals' mean. A metal counts as sixfold if its second distance to that anion is under 1.38 times its first, unless both metals' are over 1.3 times and they have slid over 0.3 of the lattice constant from the stacking AbCaB. The barrier is the top of the path over the polar form, with that form's lattice held. Polarisations, energies and gaps weren't checked against measurements. r²SCAN+rVV10's polar displacements are 21% off those measured in bulk crystals."], "members": [{"member": "Al₂SSe₂ (S–Al–Se–Al–Se from the bottom)", "note": "In r²SCAN+rVV10, r²SCAN, PBEsol and LDA another form lies lower. Its two polarities differ, and r²SCAN+rVV10's barrier back is 90 meV. In PBEsol and LDA its energies are single points with 18×18 k-points, which is finer than in most cases.", "r²SCAN+rVV10": 147.2, "r²SCAN": 163.11, "PBEsol": 99.17, "LDA": 99.13, "HSE06": 139.57}, {"member": "Ga₂SSe₂ (S–Ga–Se–Ga–Se from the bottom)", "note": "Its two polarities differ, and r²SCAN+rVV10's barrier back is 57 meV. In PBEsol and LDA its energies are single points with 18×18 k-points, which is finer than in most cases. Its own record lists a doubt.", "r²SCAN+rVV10": 88.3, "r²SCAN": 76.72, "PBEsol": 114.75, "LDA": 110.18, "HSE06": 76.75}, {"member": "In₂SSe₂ (S–In–Se–In–Se from the bottom)", "note": "In r²SCAN+rVV10, r²SCAN, PBEsol and LDA another form lies lower. In r²SCAN+rVV10, PBEsol and LDA its path has a deeper well, and so a climb that is greater than the barrier. Its two polarities differ, and r²SCAN+rVV10's barrier back is 25 meV. In PBEsol and LDA its energies are single points with 18×18 k-points, which is finer than in most cases. Its own record lists a doubt.", "r²SCAN+rVV10": 31.81, "r²SCAN": 47.71, "PBEsol": 36.3, "LDA": 33.31, "HSE06": 56.4}], "agreement": {"margin": 0.5, "all methods": {"on_each_member's_sign": {"agree": 3, "disagree": 0}, "on_each_pair's_order": {"agree": 2, "disagree": 1}}, "r²SCAN against r²SCAN+rVV10": {"on_each_member's_sign": {"agree": 3, "disagree": 0}, "on_each_pair's_order": {"agree": 3, "disagree": 0}, "mean_difference": 6.74, "mean_absolute_difference_as_percent_of_the_mean_size": 16.2, "mean_absolute_difference_in_changes_between_members_as_percent_of_their_mean_size": 23.8}, "PBEsol against r²SCAN+rVV10": {"on_each_member's_sign": {"agree": 3, "disagree": 0}, "on_each_pair's_order": {"agree": 2, "disagree": 1}, "mean_difference": -5.7, "mean_absolute_difference_as_percent_of_the_mean_size": 29.5, "mean_absolute_difference_in_changes_between_members_as_percent_of_their_mean_size": 64.5}, "LDA against r²SCAN+rVV10": {"on_each_member's_sign": {"agree": 3, "disagree": 0}, "on_each_pair's_order": {"agree": 2, "disagree": 1}, "mean_difference": -8.23, "mean_absolute_difference_as_percent_of_the_mean_size": 26.7, "mean_absolute_difference_in_changes_between_members_as_percent_of_their_mean_size": 60.6}, "HSE06 against r²SCAN+rVV10": {"on_each_member's_sign": {"agree": 3, "disagree": 0}, "on_each_pair's_order": {"agree": 3, "disagree": 0}, "mean_difference": 1.8, "mean_absolute_difference_as_percent_of_the_mean_size": 16.4, "mean_absolute_difference_in_changes_between_members_as_percent_of_their_mean_size": 31.3}}}, {"quantity": "the energy with sixfold metals and the middle anion centred (AbCaB) over the polar form's, on that form's lattice, in meV per cell", "methods_and_checks": ["Plane-wave PAW DFT in VASP, for free-standing layers with static nuclei, each in its method's own structure. Any values in HSE06 or the RPA are instead single points on the r²SCAN+rVV10 structures. Each layer's type of structure is assumed, and it may never have been made in that form. The cell is hexagonal, with 5 atoms. In the polar form the planes are stacked as AbBcA from the bottom, so that the lower metal is fourfold and the upper one sixfold, and reversal swaps those. The polar shift is the middle anion's height over the metals' mean. A metal counts as sixfold if its second distance to that anion is under 1.38 times its first, unless both metals' are over 1.3 times and they have slid over 0.3 of the lattice constant from the stacking AbCaB. The barrier is the top of the path over the polar form, with that form's lattice held. Polarisations, energies and gaps weren't checked against measurements. r²SCAN+rVV10's polar displacements are 21% off those measured in bulk crystals."], "members": [{"member": "Al₂SSe₂ (S–Al–Se–Al–Se from the bottom)", "note": "In r²SCAN+rVV10, r²SCAN, PBEsol and LDA another form lies lower. Its two polarities differ, and r²SCAN+rVV10's barrier back is 90 meV. In PBEsol and LDA its energies are single points with 18×18 k-points, which is finer than in most cases.", "r²SCAN+rVV10": 224.3, "r²SCAN": 265.51, "PBEsol": 58.18, "LDA": 54.16, "HSE06": 227.92}, {"member": "Ga₂SSe₂ (S–Ga–Se–Ga–Se from the bottom)", "note": "Its two polarities differ, and r²SCAN+rVV10's barrier back is 57 meV. In PBEsol and LDA its energies are single points with 18×18 k-points, which is finer than in most cases. Its own record lists a doubt.", "r²SCAN+rVV10": 401.47, "r²SCAN": 452.76, "PBEsol": 287.83, "LDA": 273.06, "HSE06": 451.21}, {"member": "In₂SSe₂ (S–In–Se–In–Se from the bottom)", "note": "In r²SCAN+rVV10, r²SCAN, PBEsol and LDA another form lies lower. In r²SCAN+rVV10, PBEsol and LDA its path has a deeper well, and so a climb that is greater than the barrier. Its two polarities differ, and r²SCAN+rVV10's barrier back is 25 meV. In PBEsol and LDA its energies are single points with 18×18 k-points, which is finer than in most cases. Its own record lists a doubt.", "r²SCAN+rVV10": 24.33, "r²SCAN": 84.56, "PBEsol": 6.11, "LDA": -20.53, "HSE06": 131.92}], "agreement": {"margin": 0.5, "all methods": {"on_each_member's_sign": {"agree": 2, "disagree": 1}, "on_each_pair's_order": {"agree": 3, "disagree": 0}}, "r²SCAN against r²SCAN+rVV10": {"on_each_member's_sign": {"agree": 3, "disagree": 0}, "on_each_pair's_order": {"agree": 3, "disagree": 0}, "mean_difference": 50.9, "mean_absolute_difference_as_percent_of_the_mean_size": 23.5, "mean_absolute_difference_in_changes_between_members_as_percent_of_their_mean_size": 5.0}, "PBEsol against r²SCAN+rVV10": {"on_each_member's_sign": {"agree": 3, "disagree": 0}, "on_each_pair's_order": {"agree": 3, "disagree": 0}, "mean_difference": -99.3, "mean_absolute_difference_as_percent_of_the_mean_size": 45.8, "mean_absolute_difference_in_changes_between_members_as_percent_of_their_mean_size": 39.2}, "LDA against r²SCAN+rVV10": {"on_each_member's_sign": {"agree": 2, "disagree": 1}, "on_each_pair's_order": {"agree": 3, "disagree": 0}, "mean_difference": -114.0, "mean_absolute_difference_as_percent_of_the_mean_size": 52.8, "mean_absolute_difference_in_changes_between_members_as_percent_of_their_mean_size": 33.2}, "HSE06 against r²SCAN+rVV10": {"on_each_member's_sign": {"agree": 3, "disagree": 0}, "on_each_pair's_order": {"agree": 3, "disagree": 0}, "mean_difference": 53.6, "mean_absolute_difference_as_percent_of_the_mean_size": 24.8, "mean_absolute_difference_in_changes_between_members_as_percent_of_their_mean_size": 27.6}}}, {"quantity": "the polar shift, in Å", "methods_and_checks": ["Plane-wave PAW DFT in VASP, for free-standing layers with static nuclei, each in its method's own structure. Any values in HSE06 or the RPA are instead single points on the r²SCAN+rVV10 structures. Each layer's type of structure is assumed, and it may never have been made in that form. The cell is hexagonal, with 5 atoms. In the polar form the planes are stacked as AbBcA from the bottom, so that the lower metal is fourfold and the upper one sixfold, and reversal swaps those. The polar shift is the middle anion's height over the metals' mean. A metal counts as sixfold if its second distance to that anion is under 1.38 times its first, unless both metals' are over 1.3 times and they have slid over 0.3 of the lattice constant from the stacking AbCaB. The barrier is the top of the path over the polar form, with that form's lattice held. Polarisations, energies and gaps weren't checked against measurements. r²SCAN+rVV10's polar displacements are 21% off those measured in bulk crystals."], "members": [{"member": "Al₂SSe₂ (S–Al–Se–Al–Se from the bottom)", "note": "In r²SCAN+rVV10, r²SCAN, PBEsol and LDA another form lies lower. Its two polarities differ, and r²SCAN+rVV10's barrier back is 90 meV. In PBEsol and LDA its energies are single points with 18×18 k-points, which is finer than in most cases.", "r²SCAN+rVV10": 0.349, "r²SCAN": 0.349, "PBEsol": 0.366, "LDA": 0.364}, {"member": "Ga₂SSe₂ (S–Ga–Se–Ga–Se from the bottom)", "note": "Its two polarities differ, and r²SCAN+rVV10's barrier back is 57 meV. In PBEsol and LDA its energies are single points with 18×18 k-points, which is finer than in most cases. Its own record lists a doubt.", "r²SCAN+rVV10": 0.355, "r²SCAN": 0.356, "PBEsol": 0.37, "LDA": 0.368}, {"member": "In₂SSe₂ (S–In–Se–In–Se from the bottom)", "note": "In r²SCAN+rVV10, r²SCAN, PBEsol and LDA another form lies lower. In r²SCAN+rVV10, PBEsol and LDA its path has a deeper well, and so a climb that is greater than the barrier. Its two polarities differ, and r²SCAN+rVV10's barrier back is 25 meV. In PBEsol and LDA its energies are single points with 18×18 k-points, which is finer than in most cases. Its own record lists a doubt.", "r²SCAN+rVV10": 0.402, "r²SCAN": 0.404, "PBEsol": 0.419, "LDA": 0.416}], "agreement": {"margin": 0.01, "all methods": {"on_each_member's_sign": {"agree": 3, "disagree": 0}, "on_each_pair's_order": {"agree": 2, "disagree": 0, "too_close_to_tell": 1}}, "r²SCAN against r²SCAN+rVV10": {"on_each_member's_sign": {"agree": 3, "disagree": 0}, "on_each_pair's_order": {"agree": 2, "disagree": 0, "too_close_to_tell": 1}, "mean_difference": 0.001, "mean_absolute_difference_as_percent_of_the_mean_size": 0.3, "mean_absolute_difference_in_changes_between_members_as_percent_of_their_mean_size": 3.8}, "PBEsol against r²SCAN+rVV10": {"on_each_member's_sign": {"agree": 3, "disagree": 0}, "on_each_pair's_order": {"agree": 2, "disagree": 0, "too_close_to_tell": 1}, "mean_difference": 0.0163, "mean_absolute_difference_as_percent_of_the_mean_size": 4.4, "mean_absolute_difference_in_changes_between_members_as_percent_of_their_mean_size": 3.8}, "LDA against r²SCAN+rVV10": {"on_each_member's_sign": {"agree": 3, "disagree": 0}, "on_each_pair's_order": {"agree": 2, "disagree": 0, "too_close_to_tell": 1}, "mean_difference": 0.014, "mean_absolute_difference_as_percent_of_the_mean_size": 3.8, "mean_absolute_difference_in_changes_between_members_as_percent_of_their_mean_size": 3.8}}}, {"quantity": "the gap, in eV", "methods_and_checks": ["Plane-wave PAW DFT in VASP, for free-standing layers with static nuclei, each in its method's own structure. Any values in HSE06 or the RPA are instead single points on the r²SCAN+rVV10 structures. Each layer's type of structure is assumed, and it may never have been made in that form. The cell is hexagonal, with 5 atoms. In the polar form the planes are stacked as AbBcA from the bottom, so that the lower metal is fourfold and the upper one sixfold, and reversal swaps those. The polar shift is the middle anion's height over the metals' mean. A metal counts as sixfold if its second distance to that anion is under 1.38 times its first, unless both metals' are over 1.3 times and they have slid over 0.3 of the lattice constant from the stacking AbCaB. The barrier is the top of the path over the polar form, with that form's lattice held. Polarisations, energies and gaps weren't checked against measurements. r²SCAN+rVV10's polar displacements are 21% off those measured in bulk crystals."], "members": [{"member": "Al₂SSe₂ (S–Al–Se–Al–Se from the bottom)", "note": "In r²SCAN+rVV10, r²SCAN, PBEsol and LDA another form lies lower. Its two polarities differ, and r²SCAN+rVV10's barrier back is 90 meV. In PBEsol and LDA its energies are single points with 18×18 k-points, which is finer than in most cases.", "r²SCAN+rVV10": 1.577, "r²SCAN": 1.624, "PBEsol": 1.126, "PBEsol with spin–orbit coupling": 1.03, "LDA": 1.059, "HSE06": 1.983}, {"member": "Ga₂SSe₂ (S–Ga–Se–Ga–Se from the bottom)", "note": "Its two polarities differ, and r²SCAN+rVV10's barrier back is 57 meV. In PBEsol and LDA its energies are single points with 18×18 k-points, which is finer than in most cases. Its own record lists a doubt.", "r²SCAN+rVV10": 1.116, "r²SCAN": 1.096, "PBEsol": 0.674, "PBEsol with spin–orbit coupling": 0.674, "LDA": 0.656, "HSE06": 1.534}, {"member": "In₂SSe₂ (S–In–Se–In–Se from the bottom)", "note": "In r²SCAN+rVV10, r²SCAN, PBEsol and LDA another form lies lower. In r²SCAN+rVV10, PBEsol and LDA its path has a deeper well, and so a climb that is greater than the barrier. Its two polarities differ, and r²SCAN+rVV10's barrier back is 25 meV. In PBEsol and LDA its energies are single points with 18×18 k-points, which is finer than in most cases. Its own record lists a doubt.", "r²SCAN+rVV10": 0.884, "r²SCAN": 0.884, "PBEsol": 0.5, "PBEsol with spin–orbit coupling": 0.438, "LDA": 0.45, "HSE06": 1.263}], "agreement": {"margin": 0.02, "all methods": {"on_each_member's_sign": {"agree": 3, "disagree": 0}, "on_each_pair's_order": {"agree": 3, "disagree": 0}}, "r²SCAN against r²SCAN+rVV10": {"on_each_member's_sign": {"agree": 3, "disagree": 0}, "on_each_pair's_order": {"agree": 3, "disagree": 0}, "mean_difference": 0.009, "mean_absolute_difference_as_percent_of_the_mean_size": 1.9, "mean_absolute_difference_in_changes_between_members_as_percent_of_their_mean_size": 9.7}, "PBEsol against r²SCAN+rVV10": {"on_each_member's_sign": {"agree": 3, "disagree": 0}, "on_each_pair's_order": {"agree": 3, "disagree": 0}, "mean_difference": -0.426, "mean_absolute_difference_as_percent_of_the_mean_size": 35.7, "mean_absolute_difference_in_changes_between_members_as_percent_of_their_mean_size": 9.7}, "PBEsol with spin–orbit coupling against r²SCAN+rVV10": {"on_each_member's_sign": {"agree": 3, "disagree": 0}, "on_each_pair's_order": {"agree": 3, "disagree": 0}, "mean_difference": -0.478, "mean_absolute_difference_as_percent_of_the_mean_size": 40.1, "mean_absolute_difference_in_changes_between_members_as_percent_of_their_mean_size": 15.2}, "LDA against r²SCAN+rVV10": {"on_each_member's_sign": {"agree": 3, "disagree": 0}, "on_each_pair's_order": {"agree": 3, "disagree": 0}, "mean_difference": -0.471, "mean_absolute_difference_as_percent_of_the_mean_size": 39.5, "mean_absolute_difference_in_changes_between_members_as_percent_of_their_mean_size": 12.1}, "HSE06 against r²SCAN+rVV10": {"on_each_member's_sign": {"agree": 3, "disagree": 0}, "on_each_pair's_order": {"agree": 3, "disagree": 0}, "mean_difference": 0.401, "mean_absolute_difference_as_percent_of_the_mean_size": 33.6, "mean_absolute_difference_in_changes_between_members_as_percent_of_their_mean_size": 5.6}}}]}